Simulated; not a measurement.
{"film": "amorphous MgAl₂O₄", "guest": "Ir", "charge": "+1", "method": "Plane-wave PAW DFT in our DFT code, at Γ, in fixed periodic cells with one added atom of the guest. Many starts were proposed by a learned potential, and r²SCAN found every structure here, with a cutoff of 330 eV, coarse grids and a held total spin. Energies are single points at those structures, with a free spin and the program's search for lower electronic states, in r²SCAN, r²SCAN+rVV10 and PBEsol at 570 eV, and in HSE06 and DD-PBE0 at 510 eV. (The cutoffs are smooth, and the program's warnings quote their upper ends, 10% higher.) Another method may prefer another site, spin or path than r²SCAN's. DD-PBE0 is PBE0 with 1/ε∞ of exact exchange, here 0.36. A full shell with a wide gap was tested for a magnetic state only in r²SCAN. There is no spin–orbit coupling, and no thermal or zero-point term. A cell's highest filled and lowest empty Kohn–Sham levels are given where they lie at the guest, shifted for its images, which can put them outside the gap.", "cells": "The film is modelled by 6 periodic cells, with no surface, which were chosen from 8 for a low energy and a wide gap. First the learned potential PET-MAD-S 1.6 quenched them from the melt at a median rate of about 60 K/ps, with springs to keep hot anions from pairing. r²SCAN, in an earlier build of our DFT code, then aged each by keeping whichever of over 100 local disturbances lowered it, and r²SCAN+rVV10 relaxed it to zero stress. This record uses 2 of them.", "check_against_measurements": "This film and charge haven't been checked. In the method's main check, which it missed, singly charged ions' barriers in SiO₂ and As₂Se₃ were about a quarter too low. Six looser comparisons were from 56% too low to 31% too high, and four disputed or doubtful measurements were missed by factors of 2 to 9.", "known_errors": "Cells' barriers scatter by a median 21% of their mean. A missed chain leaves a barrier too high, and a missed site too low. Searched twice as hard from another seed, 11 barriers under 2.8 eV moved by a mean of 7% (37% at worst). Higher ones are usually too high: 11 moved by a mean of 12% (39% at worst), mostly downwards. The RPA, at r²SCAN's structures, differed from 113 full shells' barriers by a mean of 4%, and VASP's r²SCAN from 14 barriers by 1%. In cells four times as large, 9 barriers at charge +1 moved by a mean of 1.4%, and 3 other saddles weren't found again. Real films have rarer and deeper traps, and other defects, than a few small cells do.", "film_alone": {"atoms_in_a_cell": {"Al": 30, "Mg": 15, "O": 60}, "density_g_per_cm3": 3.11, "r²SCAN_permittivity_at_Γ_as_a_median_of_three_cells": {"static": 8.49, "optical": 2.79}, "gap_at_Γ_eV": {"r²SCAN": 4.29, "r²SCAN+rVV10": 4.22, "PBEsol": 3.54, "HSE06": 5.33, "DD-PBE0": 7.17}}, "definitions": "A cell's barrier is the highest top on the lowest chain of hops found that takes the guest from its lowest site to a site at least 10 Å away, and counts from the lowest site. The search, in r²SCAN, pulled the guest from the low sites in many directions, ran elastic bands between some of them, converged the saddles that mattered, and relaxed to both sides of each. The other methods were run only at the first site and r²SCAN's one or two highest tops, so they can miss their own highest. It's that atom's own barrier, with no field and no other defect. The charge is the whole cell's, and the barrier has no correction for its images. The film's strain energy is that of its atoms as they stand, with the guest taken away, over the untouched film. Its lasting change compares the last site with the first, each emptied and relaxed. Two of the film's atoms count as bonded up to 0.33 Å over their covalent radii's sum, unless both are Si, Ge, B or P and they share two or more N, O or C neighbours. A bond is listed as broken or made only if their distance also changes by over 0.5 Å, and a metal's contacts with metals, Si or Ge aren't listed.", "this_charge's_mean_energy_over_the_stablest_at_mid-gap_eV": {"r²SCAN": 0.0, "HSE06": 0.0}, "mean_barrier_eV": {"r²SCAN": 2.78, "r²SCAN+rVV10": 2.77, "PBEsol": 2.62, "HSE06": 2.85, "DD-PBE0": 2.96}, "methods_spread_percent_of_r²SCAN's": 12, "methods_agree_on_the_cells'_order": false, "rates": {"about": "log₁₀ of the rate a second of such a move, from each method's mean barrier, with an assumed prefactor of 10¹³ a second, no field, and the film and the charge unchanged. An error of 0.2 eV is 1.5 powers of ten at 400 °C.", "100 °C": {"r²SCAN": -24.5, "r²SCAN+rVV10": -24.4, "PBEsol": -22.4, "HSE06": -25.5, "DD-PBE0": -27.0, "r²SCAN's_slowest_and_fastest_cells": [-25.7, -23.4]}, "400 °C": {"r²SCAN": -7.8, "r²SCAN+rVV10": -7.7, "PBEsol": -6.6, "HSE06": -8.3, "DD-PBE0": -9.2, "r²SCAN's_slowest_and_fastest_cells": [-8.5, -7.2]}}, "by_cell": {"cell 1": {"search": "10 paths that a learned potential proposed, 449 pulls and 13 bands met 254 sites and 71 converged saddles, in 16,395 force calls, of which the last 3,850 gained little or nothing.", "barrier_eV": {"r²SCAN": 2.7, "r²SCAN+rVV10": 2.65, "PBEsol": 2.4, "HSE06": 2.87, "DD-PBE0": 3.05}, "r²SCAN": {"lowest_site": {"film's_bonds_changed": {"broken": {"Al–O": 2}, "made": {"Al–O": 1, "Mg–O": 2}}, "neighbours_Å": "O 2.06, O 2.08, O 2.10, O 2.17, Al 2.41", "guest's_Bader_charge_e": 0.15, "cell's_moment_μB": 0, "highest_filled_level": {"over_the_film's_valence_edge_eV": 1.14, "share_on_the_guest": 0.67}, "film's_strain_energy_eV": 3.04, "atoms_within_3.6_Å_of_the_guest_xyz": "O 1.26 0.68 1.48; O -0.01 -2.05 0.33; O -0.20 2.09 -0.08; O -0.84 -0.60 -1.91; Al 1.09 -0.97 -1.91; Al 0.33 2.14 1.58; Al 0.84 -1.84 1.89; Mg 1.23 2.13 -1.39; Mg -1.93 1.92 -0.96; Al -2.53 -0.96 -1.48; O 1.31 0.68 -2.75; O -0.20 -1.16 3.10; O 2.57 -1.68 -1.30; O 2.52 -1.63 1.49; Al -1.45 -3.07 0.50; O -3.30 0.48 -0.83; Mg 3.19 0.33 1.27; O -0.67 1.86 3.01"}, "highest_top": {"distance_from_the_lowest_site_Å": 9.4, "film's_bonds_changed_since_then": {"broken": {"Al–O": 1, "Mg–O": 4}, "made": {"Al–O": 2, "Mg–O": 4}}, "neighbours_Å": "O 2.02, O 2.08, O 2.10, O 2.63", "guest's_Bader_charge_e": 0.19, "cell's_moment_μB": 0, "highest_filled_level": {"over_the_film's_valence_edge_eV": 1.24, "share_on_the_guest": 0.68}, "lowest_empty_level": {"over_the_film's_valence_edge_eV": 2.71, "share_on_the_guest": 0.59}, "film's_strain_energy_eV": 4.13, "atoms_within_3.6_Å_of_the_guest_xyz": "O 0.38 -0.38 1.95; O -1.04 0.09 -1.80; O 1.55 0.08 -1.42; Al 0.20 -2.09 1.42; O -2.31 0.56 1.12; Mg 2.14 -1.48 -0.39; Mg -0.91 1.15 2.42; Mg -2.47 1.26 -0.79; Al 0.51 0.49 -2.82; O 0.75 -3.01 -0.06; Al -1.53 -1.61 -2.17; O 1.12 2.74 -1.23; O -1.42 2.83 -0.62; Mg -2.80 -1.23 1.64; O -1.41 -2.60 1.93; Mg 0.14 3.54 0.44; O -2.04 -2.81 -0.93"}, "hops": [{"top_eV": 2.31, "top_is": "the highest point of a pull or a band, as no saddle converged", "neighbours_at_the_top_Å": "O 2.08, O 2.09, O 2.12, O 2.24, Al 2.49, Al 2.54, Mg 2.58", "next_site_eV": 0.75, "neighbours_there_Å": "O 2.08, O 2.15, O 2.19, O 2.20, Al 2.47, Al 2.98", "guest_moves_Å": 2.0, "film's_largest_move_Å": 1.0, "lesser_sites_passed": 3}, {"top_eV": 1.67, "neighbours_at_the_top_Å": "O 2.05, O 2.13, O 2.17, O 2.52, Al 2.69, Al 3.10", "next_site_eV": 0.81, "neighbours_there_Å": "O 2.01, O 2.08, O 2.15, O 2.19, Al 2.44, Al 2.50, O 2.64", "guest_moves_Å": 1.1, "film's_largest_move_Å": 0.9, "lesser_sites_passed": 1}, {"top_eV": 2.69, "neighbours_at_the_top_Å": "O 2.00, O 2.03, O 2.04, O 2.39, Al 2.45", "next_site_eV": 1.07, "neighbours_there_Å": "O 2.01, O 2.06, O 2.13, O 2.20, Al 2.34, Al 2.57, Al 2.63", "guest_moves_Å": 2.7, "film's_largest_move_Å": 1.1, "lesser_sites_passed": 3}, {"top_eV": 2.26, "neighbours_at_the_top_Å": "O 2.01, O 2.02, O 2.17, O 2.25, Al 2.49, O 2.57", "next_site_eV": 1.01, "neighbours_there_Å": "O 2.05, O 2.09, O 2.13, O 2.37, Mg 2.53", "guest_moves_Å": 2.7, "film's_largest_move_Å": 2.0, "lesser_sites_passed": 5}, {"top_eV": 2.07, "top_is": "the highest point of a pull or a band, as no saddle converged", "neighbours_at_the_top_Å": "O 1.93, O 2.03, O 2.24", "next_site_eV": 1.5, "neighbours_there_Å": "O 1.91, O 2.08, O 2.16, Mg 2.69", "guest_moves_Å": 1.1, "film's_largest_move_Å": 1.6, "lesser_sites_passed": 2}, {"top_eV": 2.7, "neighbours_at_the_top_Å": "O 2.02, O 2.08, O 2.10, O 2.63", "next_site_eV": 2.09, "neighbours_there_Å": "O 1.88, O 2.07, O 2.07", "guest_moves_Å": 1.6, "film's_largest_move_Å": 1.9, "lesser_sites_passed": 3}], "film's_bonds_changed_at_the_end": {"broken": {"Al–O": 1, "Mg–O": 6}, "made": {"Al–O": 3, "Mg–O": 7}}, "lasting_change_in_the_film_eV": 0.85}}, "cell 2": {"search": "11 paths that a learned potential proposed, 244 pulls and 16 bands met 137 sites and 50 converged saddles, in 10,428 force calls, of which the last 4,906 gained little or nothing.", "barrier_eV": {"r²SCAN": 2.87, "r²SCAN+rVV10": 2.89, "PBEsol": 2.84, "HSE06": 2.83, "DD-PBE0": 2.87}, "r²SCAN": {"lowest_site": {"film's_bonds_changed": {"broken": {"Mg–O": 1}, "made": {"Mg–O": 2}}, "neighbours_Å": "O 2.02, O 2.05, O 2.10, O 2.22, Al 2.55", "guest's_Bader_charge_e": 0.16, "cell's_moment_μB": 0, "highest_filled_level": {"over_the_film's_valence_edge_eV": 0.71, "share_on_the_guest": 0.69}, "lowest_empty_level": {"over_the_film's_valence_edge_eV": 3.21, "share_on_the_guest": 0.45}, "film's_strain_energy_eV": 2.28, "atoms_within_3.6_Å_of_the_guest_xyz": "O -0.92 0.34 -1.77; O -1.59 0.63 1.12; O 1.16 -1.01 -1.43; O 0.95 0.68 1.89; Al 0.90 -2.38 -0.19; Al -0.45 1.85 1.72; Al -0.68 -1.44 -2.21; Mg 2.35 0.61 -1.40; Mg -2.82 0.39 -1.24; Al 0.80 -0.68 3.02; Al -0.12 1.53 -2.83; O -0.41 -2.99 -1.32; O -0.86 -1.36 2.89; O -0.45 3.23 0.74; O -2.48 -2.19 0.64; Al -1.31 -2.72 1.81; Al -2.10 0.08 2.85; O 3.57 0.14 0.20; O 0.30 -3.31 1.31"}, "highest_top": {"distance_from_the_lowest_site_Å": 7.9, "film's_bonds_changed_since_then": {"broken": {"Mg–O": 4}, "made": {"Al–O": 1, "Mg–O": 1}}, "neighbours_Å": "O 2.04, O 2.04, O 2.34, O 2.36, Mg 2.53, O 2.54, Al 2.56, Mg 2.63", "guest's_Bader_charge_e": 0.16, "cell's_moment_μB": 0, "highest_filled_level": {"over_the_film's_valence_edge_eV": 1.67, "share_on_the_guest": 0.67}, "lowest_empty_level": {"over_the_film's_valence_edge_eV": 3.37, "share_on_the_guest": 0.61}, "film's_strain_energy_eV": 2.75, "atoms_within_3.6_Å_of_the_guest_xyz": "O -1.55 -0.69 1.12; O -0.93 1.80 0.29; O 0.16 -2.08 -1.07; O 2.19 0.53 -0.71; Mg 0.52 0.33 2.45; O 1.94 -1.49 0.69; Al 1.79 -1.41 -1.17; Mg 1.12 2.37 -0.30; Al -2.50 0.97 0.64; Mg -0.29 -2.71 0.79; Al 3.12 -0.01 0.82; O 2.46 0.49 2.35; O 1.95 -0.77 -2.83"}, "hops": [{"top_eV": 2.57, "neighbours_at_the_top_Å": "O 2.04, O 2.19, O 2.19, O 2.20, Al 2.32, Mg 2.55", "next_site_eV": 1.48, "neighbours_there_Å": "O 2.00, O 2.17, O 2.19, O 2.36, Mg 2.49, Al 2.93", "guest_moves_Å": 3.4, "film's_largest_move_Å": 0.7, "lesser_sites_passed": 3}, {"top_eV": 2.35, "neighbours_at_the_top_Å": "O 1.87, O 2.00, Mg 2.57, Al 2.80", "next_site_eV": 1.3, "neighbours_there_Å": "O 2.08, O 2.12, O 2.16, O 2.22, Al 2.46", "guest_moves_Å": 2.4, "film's_largest_move_Å": 0.7, "lesser_sites_passed": 2}, {"top_eV": 2.23, "neighbours_at_the_top_Å": "O 2.07, O 2.09, O 2.12, Al 2.51", "next_site_eV": 1.2, "neighbours_there_Å": "O 2.08, O 2.11, O 2.12, O 2.19, Al 2.35, Al 2.50", "guest_moves_Å": 1.1, "film's_largest_move_Å": 0.8}, {"top_eV": 2.39, "neighbours_at_the_top_Å": "O 2.03, O 2.06, O 2.44, O 2.57, Al 2.88", "next_site_eV": 1.34, "neighbours_there_Å": "O 1.99, O 2.08, O 2.11, Al 2.47, Al 2.54", "guest_moves_Å": 1.5, "film's_largest_move_Å": 0.8}, {"top_eV": 2.87, "neighbours_at_the_top_Å": "O 2.04, O 2.04, O 2.34, O 2.36, Mg 2.53, O 2.54, Al 2.56, Mg 2.63", "next_site_eV": 0.89, "neighbours_there_Å": "O 2.02, O 2.10, O 2.13, O 2.14, Mg 2.46, Mg 2.93", "guest_moves_Å": 3.0, "film's_largest_move_Å": 2.2, "lesser_sites_passed": 1}, {"top_eV": 2.86, "neighbours_at_the_top_Å": "O 1.99, O 2.02, O 2.14, Al 2.44, O 2.51, Mg 2.55, Mg 2.92", "next_site_eV": 2.54, "neighbours_there_Å": "O 2.04, O 2.04, O 2.17, O 2.23, Al 2.44, Mg 2.52, Mg 2.63, Al 3.13", "guest_moves_Å": 1.9, "film's_largest_move_Å": 1.8, "lesser_sites_passed": 1}], "film's_bonds_changed_at_the_end": {"broken": {"Al–O": 1, "Mg–O": 4}, "made": {"Al–O": 1, "Mg–O": 3}}, "lasting_change_in_the_film_eV": 1.64}}}, "doubts": ["Some of these results are doubtful; see the notes after them."], "notes_on_the_results": {"doubts": ["In cell 1 the guest leaves the film damaged, so a lower way probably exists, which may be a collective one.", "In cell 2 the guest leaves the film damaged, so a lower way probably exists, which may be a collective one."]}, "run_times": ["further relaxations at one charge, in r²SCAN at the searches' cutoff, in our DFT code, 2 runs (106 atoms): 69 to 92 s each on one H100.", "a stretch of the search for hops, in r²SCAN at the searches' cutoff, in our DFT code, 4 runs (106 atoms): 322 to 1,167 s each on one H100.", "searches for saddles and their ends with a learned potential, and not DFT, 4 runs (106 atoms): 726 to 916 s each on one shared H100.", "saddles from proposed paths, in r²SCAN at the searches' cutoff, in our DFT code, 2 runs (106 atoms): 213 to 220 s each on one H100.", "single points in r²SCAN, with the search for lower states, in our DFT code, 8 runs (105 to 106 atoms): 48 to 1,801 s each on 8 vCPUs (AMD EPYC 9755, Intel Xeon 6975P-C, Intel Xeon Platinum 8488C).", "single points in r²SCAN, then r²SCAN+rVV10, then PBEsol, with the search for lower states, in our DFT code, 6 runs (106 atoms): 148 to 783 s each on 8 vCPUs (AMD EPYC 9755, Intel Xeon 6975P-C, Intel Xeon Platinum 8259CL).", "single points in HSE06, then DD-PBE0, with the search for lower states, in our DFT code, 6 runs (106 atoms): 31 to 80 s each on one H100.", "relaxations of the film with the guest taken out, in r²SCAN at the searches' cutoff, in our DFT code, 2 runs (105 atoms): 100 to 427 s each on 4 vCPUs (AMD EPYC, Intel Xeon)."]}